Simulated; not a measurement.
{"formula": "NaNi(CO3)2", "space_group": "R-3", "property": "orbital make-up of the electronic states", "method": {"name": "r²SCAN+U (U = 2.4 eV on Ni), with Löwdin's projections of the states", "program": "our DFT code", "known_error": "In our tests on eleven compounds of Cr to Ni, VASP's U, which acts on other orbitals than our DFT code's, gave the d states 1 to 9 points more of the valence edge, in one made the lowest empty state another band's, and moved the d states' centre up by up to 0.4 eV and the anion's p down by up to 0.6 in the five where those were compared, while another choice of orbitals often changes a share by 10 to 60% of itself."}, "notes": ["Our DFT code projects the states on free atoms' orbitals, made orthogonal by Löwdin's method, and our own script averages over energy, so counts and shares are approximate.", "A shell's centre is the mean energy of the middle 80% of its filled states, over all its element's atoms, and its marks are the means around their 10% and 90% points. Its count includes its share of the bonds, so a formally empty shell has one too.", "What a shell has below the lowest energy that is counted, as in the 2s bands of N, O and F, is left out, so its count can be short.", "Energies are from the Fermi level, and states are counted down to −12 eV. A shell may have gaps between its marks, so its centre is a mean and needn't be a level. Weight in a distant band can pull a mark far out, and the centre too.", "The U lowers the filled states of the shell that it acts on and raises the empty ones, so these figures depend on its size.", "Densities of states are of both spins, and are converged to about 5%, except beside narrow peaks and in dips. Those at the Fermi level are averaged over about 0.1 eV, so beside a steep edge they take in its tail.", "The rest of the states lies in shells that aren't named, such as most elements' outer s, or in no orbital, as between the atoms. Most metals' empty p shells aren't projected on, so their neighbours' counts and shares take in part of that weight.", "The remaining notes are on the crystal's structure and ground state.", "r²SCAN+U can choose the wrong magnetic order, or give one to a crystal that really has none."], "caution": "The crystal's structure or ground state is in some doubt; see the notes after the results.", "values": {"filled_shells": {"Ni 3d": {"electrons_per_atom": 8.1, "centre_eV": -2.87, "lower_mark_eV": -5.4, "upper_mark_eV": -1.1}, "C 2p": {"electrons_per_atom": 1.3, "centre_eV": -6.39, "lower_mark_eV": -7.2, "upper_mark_eV": -4.5}, "O 2p": {"electrons_per_atom": 4.8, "centre_eV": -3.59, "lower_mark_eV": -7.6, "upper_mark_eV": -0.9}}, "states_at_the_fermi_level_per_eV_per_atom": 0.17, "mean_states_per_eV_per_atom_in_ranges_from_the_fermi_level": {"−1.5 to 0 eV": 0.54, "−0.3 to 0 eV": 0.19, "0 to 0.3 eV": 0.16, "0 to 1.5 eV": 0.067}, "shares_at_the_fermi_level_percent": {"O 2p": 86, "Ni 3d": 12, "the rest": 1}, "states_at_the_fermi_level_per_eV_per_atom_of_its_element": {"Ni 3d": 0.2, "C 2p": 0.002, "O 2p": 0.24}}, "structure": {"cell": {"a": 4.698, "c": 16.136}, "sites": [["Na", "3a", 0, 0, 0], ["Ni", "3b", 0, 0, 0.5], ["C", "6c", 0, 0, 0.2379], ["O", "18f", 0.0247, 0.2835, 0.2391]], "relaxed_in": "r²SCAN+U (U = 2.4 eV on Ni)", "starting_structure": "a calculated one from the Alexandria database"}, "ground_state": {"method": "r²SCAN+U", "program": "our DFT code", "energy_above_hull_meV_per_atom": 36, "magnetic_order": "ferromagnetic", "kind_of_order_is_decided_in_this_method": false}, "notes_on_the_results": {"notes": ["Within 1.5 eV of the Fermi level the density of states, per eV and atom and averaged over about 0.1 eV, is highest (0.91) at −1.45 eV. Within 1.5 eV of the Fermi level it is lowest (0.000) at the upper end of that range.", "The remaining notes are on the crystal's structure and ground state.", "The magnetic order is undecided, since the lowest states are too close to rank with confidence.", "The electrons with a U may settle in several states, and this is the lowest that a search found in this cell.", "The crystal comes out as a metal with its U, which suits insulators: a U favours moments, and an order of charges or orbitals that would open a gap can be missed."]}, "run_times": {"this_property": ["Our DFT code, r²SCAN+U single point with density of states (10 atoms, 9×9×9 k-mesh, 17×17×17 k-mesh for the density of states, spin-polarised): 69 s on 16 vCPUs (Intel Xeon)."]}}